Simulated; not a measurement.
{"formula": "LaZn12", "space_group": "I4/mmm", "property": "optical response and colour of a metal", "method": {"name": "r²SCAN", "program": "dft", "known_error": "In our tests on 21 metals, its reflectance near 633 nm missed the measured one by 4 percentage points in the median, but by 19 to 28 in copper, TiN and AuAl₂, and in an earlier test by 38 in VN."}, "notes": ["The spectrum is that of independent particles, without local fields or spin–orbit coupling. The free electrons' damping isn't calculated, but taken as 0.1 eV. The transitions between bands are smeared by 0.1 eV, and their lifetimes, which would smooth peaks and dips, are left out.", "A reflectance is a flat surface's at normal incidence, and the colour is that of its mirror reflection in daylight. They and ε are means over polarisations. The film is free-standing and has that mean ε, and the sunlight is AM1.5G. The sphere is far smaller than the wavelength, and a value for a range is a mean over photon energy.", "r²SCAN misplaces the f levels of La, so the transitions from or to them are unreliable.", "The lowest plasmon is taken as the first energy at which ε₁ rises through zero with an ε₂ under 2, or under 5 if that zero is sharp. The strongest peak of energy loss can lie far higher. Over 8 eV ε₁ often grazes zero, so the plasmon can be many eV wide, and another zero could have counted. Its energy hasn't been tested against measurement."], "structure": {"cell": {"a": 8.912, "c": 5.147}, "sites": [["La", "2a", 0, 0, 0], ["Zn", "8f", 0.25, 0.25, 0.25], ["Zn", "8i", 0.3571, 0, 0], ["Zn", "8j", 0.2736, 0.5, 0]], "relaxed_in": "r²SCAN", "starting_structure": "a calculated one from the Alexandria database"}, "values": {"unscreened_plasma_energy_of_free_electrons_eV": 5.49, "least_unscreened_plasma_energy_over_polarisations_eV": 4.75, "polarisation_of_plasmon_and_onset": "along c", "lowest_plasmon_eV": 12.32, "interband_onset_eV": null, "reflectance_percent": {"450 nm": 74, "550 nm": 73, "633 nm": 70, "650 nm": 69}, "permittivity_at_633_nm": {"ε1": -12, "ε2": 45}, "interband_ε2": {"0.5 eV": 71, "0.75 eV": 51, "1 eV": 39, "1.25 eV": 36, "1.5 eV": 44, "2 eV": 43, "3 eV": 13, "5 eV": 5.1}, "plasmonic_quality_−ε1/ε2_at_633_nm": 0.26, "colour_CIELAB": {"L*": 88, "a*": -2, "b*": -1, "C*": 2}, "sunlight_absorbed_by_an_opaque_piece_percent": 30, "daylight_through_a_10_nm_film_percent": 10, "width_of_hyperbolic_range_eV": 0.0, "absorption_of_a_small_sphere_in_water_um2_per_um3": {"400 to 700 nm": 8.6, "700 to 1350 nm": 3.2}, "mean_interband_ε2_from_800_to_2500_nm": 45}, "ground_state": {"method": "r²SCAN", "program": "dft", "energy_above_hull_meV_per_atom": 41, "magnetic_order": "none"}, "notes_on_the_results": {"notes": ["The free electrons' plasma energy is 5.49 eV (4.7 across c and 6.7 along c). The plasmon is given for light polarised along c, where the crystal conducts best. That polarisation's ε₁ first rises through zero at 1.67 eV, but with an ε₂ of 32 that is too damped to count as a plasmon. The lowest zero that is sharp, or has little loss, is the plasmon at 12.32 eV.", "Up to 8 eV, the mean ε₂ of the transitions between bands has a local peak of 45 at 1.7 eV. For light polarised along c, the ε₂ of the transitions between bands is already over 1 at 0.3 eV, the lowest energy that is looked at, so no onset is given. A clear window, in which it stays under 1 just above the plasmon, is looked for only where the plasmon lies under 5 eV.", "At 633 nm, depending on the polarisation, it reflects 71% across c and 68% along c, a contrast of 2 points by the unrounded values.", "The absorption of a small sphere of it in water has no strong, clear peak between 0.5 and 5 eV, but rises to 70 μm² per μm³ by 5 eV. The sphere's plasmon needs ε₁ near −3.5 and a small ε₂.", "From 1.01 eV to 1.63 eV, ε₁ is negative for one polarisation and positive for another, and that is the widest of several such stretches. But to count as hyperbolic it has to be larger in size than ε₂ in both, and no such range is 0.05 eV wide. Within that stretch it comes nearest at 1.32 eV, where ε is 13 + 45i across c and −14 + 28i along c."]}, "run_times": {"this_property": ["r²SCAN single point with independent-particle optics (13 atoms, 320 k-points, 80-point k-mesh for the optics, 154 bands, k·p interpolation between the k-points): 2.5 min on 4 vCPUs (Intel Xeon)."]}}